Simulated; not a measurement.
{"formula": "Na3PS4", "space_group": "P-42_1c", "property": "the electronic and static permittivities, Born charges and optical vibrations at Γ", "method": {"name": "the dielectric response, starting from the crystal as relaxed in r²SCANh", "program": "our DFT code", "run_in": "r²SCANh", "by_quantity": ["birefringence: r²SCANh, of the electrons alone, at long wavelengths; in size", "refractive index: r²SCANh, of the electrons alone, at long wavelengths"], "in_general": "Perturbation theory gives the electronic permittivity and, except in most magnets, the Born charges. Where it can't take the ground state's functional, another stands in. Harmonic vibrations give the ions' part. Against measurements, r²SCAN's electronic permittivity was typically 5% off (HSE06's 2%), at worst 31% high or 66% low, and the top frequency 3%. Across 120 crystals, r²SCAN's static permittivity was typically 4% off below 20, and 21% above. Our DFT code gives the electrons' response and force constants. A repeat uses VASP. Our own scripts take slopes where runs give only forces or Berry phases, impose symmetry and sum rules, find the modes, and apply Gonze and Lee's formulas.", "caveats": ["Our DFT code calculated the response to a field and the vibrations at Γ by perturbation theory in r²SCANh, for the relaxed crystal. The force constants come from a coarser k-mesh than usual, and are corrected by the change that r²SCAN shows between the two. The field's k-mesh was a little too coarse. So the response is corrected by two thirds of the change that r²SCAN shows from that mesh to a converged one, since HSE06's electronic permittivity changed by about that share in our tests.", "Those differ slightly, which adds to the error of any difference between the runs, and can by itself fail a check."]}, "values": {"electronic_permittivity": 3.76, "static_permittivity": 9.5, "refractive_index": 1.938, "birefringence": 0.011, "lowest_optical_vibration_at_Γ_in_cm⁻¹": 27, "highest_vibration_at_Γ_without_the_longitudinal_shift_in_cm⁻¹": 571, "highest_vibration_at_Γ_with_the_longitudinal_shift_in_cm⁻¹": 574}, "structure": {"cell": {"a": 6.921, "c": 7.105}, "sites": [["Na", "2a", 0, 0, 0], ["Na", "4d", 0, 0.5, 0.0846], ["P", "2b", 0, 0, 0.5], ["S", "8e", 0.1508, 0.191, 0.3351]], "relaxed_in": "r²SCANh", "starting_structure": "a measured one from the Crystallography Open Database"}, "notes_on_the_results": {"notes": ["Our DFT code calculated the response to a field and the vibrations at Γ by perturbation theory in r²SCANh, for the relaxed crystal. The force constants come from a coarser k-mesh than usual, and are corrected by the change that r²SCAN shows between the two. The field's k-mesh was a little too coarse. So the response is corrected by two thirds of the change that r²SCAN shows from that mesh to a converged one, since HSE06's electronic permittivity changed by about that share in our tests. Uncorrected, its mean is 3.75.", "Electronic permittivity ε∞, with the ions held: 3.77 in the plane of a and b and 3.73 along c, with a mean of 3.76. Well below the gap and above the vibrations, the mean gives a refractive index of 1.938, and the birefringence is 0.011, with the lower index for a field along c.", "Born charges in e, as means over directions: Na1 +1.23 (principal values +1.11, +1.11 and +1.45), Na2 +1.16 (principal values +1.04, +1.06 and +1.37), P +2.76, S −1.57 (principal values −2.26, −1.25 and −1.21).", "Static permittivity, with the ions free and the cell held: 9.87 in the plane of a and b and 8.69 along c, with a mean of 9.48. Of the 5.72 that the ions add to the mean, 1.90 comes from the vibration at 77 cm⁻¹ (kinetic energy 74% Na and 21% S), 0.88 from that at 94 cm⁻¹ (84% Na and 12% S) and 0.65 from that at 98 cm⁻¹ (58% S, 31% Na and 11% P). The lowest vibration that adds 0.1 or more is at 27 cm⁻¹ (66% Na and 33% S), and adds 0.10. The polar vibrations' mean frequency, weighted by what each adds and taken over inverse squares, is 91 cm⁻¹.", "Optical vibrations at Γ, without the longitudinal shift, run from 27 to 571 cm⁻¹, and number 45. The lowest one's kinetic energy is 66% Na and 33% S, and the highest one's 65% P and 34% S. With the field that a long polar wave brings, the highest frequency in any direction is 574 cm⁻¹."]}, "run_times": {"this_calculation": ["Our DFT code, r²SCANh DFPT Γ-point phonons with their ground state (16 atoms, 3×3×3 k-mesh): 13 min on 32 vCPUs (AMD EPYC).", "Our DFT code, r²SCAN DFPT Γ-point phonons with their ground state, 2 runs (16 atoms): 24 s (3×3×3 k-mesh) and 42 s (48 k-points) on 16 vCPUs (Intel Xeon).", "Our DFT code, r²SCANh single point (16 atoms, 3×3×3 k-mesh): 17 s on 16 vCPUs (Intel Xeon).", "Our DFT code, r²SCANh DFPT permittivity and Born charges with their ground state (16 atoms, 3×3×3 k-mesh): 3.5 min on 32 vCPUs (Intel Xeon).", "Our DFT code, r²SCAN DFPT permittivity and Born charges with their ground state (16 atoms, 3×3×3 k-mesh): 29 s on 16 vCPUs (AMD EPYC).", "Our DFT code, r²SCAN DFPT permittivity and Born charges with their ground state (16 atoms, 48 k-points, further k-points of its own for the field's response): 25 s on 16 vCPUs (Intel Xeon).", "Together these used 9.5 vCPU-hours."]}}